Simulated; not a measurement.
{"formula": "Y2AlSn2", "space_group": "P4/mbm", "property": "electric field gradients and quadrupole couplings", "method": {"name": "r²SCAN", "program": "dft", "known_error": "In our tests on 74 crystals, 83 quadrupole couplings of various elements lay typically 10% from the measured ones, and within 25% four times in five, though small ones can be far off."}, "notes": ["The gradients are for atoms at rest. Vzz is the tensor's principal value of largest size. A coupling is the size of eQVzz/h, for the isotope's tabulated quadrupole moment Q (Stone, IAEA, INDC(NDS)-0833, 2021).", "Spin–orbit coupling is left out, which can move the gradients at and beside Sn. In our tests it moved some heavy elements' by next to nothing, and Bi's in Bi₂Se₃ by over half."], "caution": "Some of these results are doubtful; see the notes after them.", "values": {"sites": {"Y": {"Vzz_1e21_V_per_m2": 3.77, "asymmetry": 0.75}, "Al": {"Vzz_1e21_V_per_m2": -0.93, "asymmetry": 0.0, "Vzz_axis": "along c", "isotope": "27Al", "quadrupole_coupling_size_MHz": 3.3, "highest_NQR_line_MHz": 0.99}, "Sn": {"Vzz_1e21_V_per_m2": -16.0, "asymmetry": 0.38}}}, "structure": {"cell": {"a": 7.421, "c": 4.569}, "sites": [["Y", "4g", 0.1732, 0.6732, 0], ["Al", "2b", 0, 0, 0.5], ["Sn", "4h", 0.3636, 0.8636, 0.5]], "relaxed_in": "r²SCAN", "starting_structure": "a calculated one from the Alexandria database"}, "ground_state": {"method": "r²SCAN", "program": "dft", "energy_above_hull_meV_per_atom": 104, "magnetic_order": "none"}, "notes_on_the_results": {"notes": ["By Löwdin's projections, Al's p orbital along the axis of Vzz holds 0.88 electrons, and the two across it 0.67 each on average. These counts move charge from anions to cations, so they compare only between sites with like neighbours, and to about 0.03 electron. In our tests such counts followed large changes of a gradient, but not always those of about 10%.", "At Y and Sn, a coarser mesh of k-points may change the gradient by up to a quarter, or by 0.04 × 10²¹ V/m² where it is small.", "The remaining notes are on the crystal's structure and ground state.", "Another structure of this formula, one built by analogy with a form of Y₂AlSi₂, in space group Immm, lies 40 meV per atom below the crystal."]}, "run_times": {"this_property": ["r²SCAN single point with electric field gradients (10 atoms, 1,536 k-points): 22 s on 16 vCPUs (Intel Xeon).", "r²SCAN single point with electric field gradients (10 atoms, 720 k-points): 49 s on 4 vCPUs (Intel Xeon).", "r²SCAN single point (10 atoms, 350 k-points): 37 s on 4 vCPUs (Intel Xeon).", "Together these used 12 vCPU-minutes."]}}